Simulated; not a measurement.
{"formula": "SrN2", "space_group": "I4/mmm", "property": "magnetic moments under pressure", "method": {"name": "r²SCAN, from cells of slightly less and more volume with the shape and atoms relaxed, at 0 K", "program": "dft", "known_error": "In our tests of r²SCAN on three strongly magnetic metals, the net moment's fall with pressure was within 12% of the measured one in two of them, but three times too small in YFe₂, and in 29 crystals whose d ln m/d ln V was 1 or more, another meta-GGA found no magnetic order in half, and typically differed by a factor of two in the rest."}, "notes": ["The remaining notes are on the crystal's structure and ground state.", "The measured crystal that matches it was made under high pressure, and may be only metastable at normal pressure.", "r²SCAN makes azides too stable beside N₂. So an azide can seem stable though the real one would release energy by giving off N₂."], "caution": "The crystal's structure or ground state is in some doubt; see the notes after the results.", "structure": {"cell": {"a": 3.832, "c": 6.302}, "sites": [["Sr", "2a", 0, 0, 0], ["N", "4e", 0, 0, 0.4001]], "relaxed_in": "r²SCAN", "starting_structure": "a measured one from the Crystallography Open Database"}, "values": {"log_moment_slope_with_log_volume": 0.43, "hydrostatic_bulk_modulus_GPa": 71.8}, "measured": ["The measured bulk modulus is 78 GPa, at 298 K, by x-ray diffraction under pressure, on a powder (Schneider, thesis, 2013).", "Crystals usually soften as they warm, so a modulus that is measured at room temperature tends to lie below the true one at 0 K."], "ground_state": {"method": "r²SCAN", "program": "dft", "energy_above_hull_meV_per_atom": 0, "magnetic_order": "antiferromagnetic"}, "notes_on_the_results": {"notes": ["With 2% less and more volume (steps of 0.02 in ln V), and the shape and atoms relaxed, in the same magnetic order, the pressure changes by +1.50 and −1.37 GPa, which is a bulk modulus of 71.8 GPa. Each 1% of volume changes a by 0.39% and c by 0.21%.", "The integral of the spin density's size, which is 0.48 μB per atom, changes by −0.94% when squeezed and by +0.79% when stretched, so d ln m/d ln V is 0.43.", "The remaining notes are on the crystal's structure and ground state.", "Only some starts reach its moments, and DFT often gives such a metal moments that the real one lacks, so this one's may not be real.", "The ground state's bands, in r²SCAN, touch or overlap only slightly, and that functional can close a real gap."]}, "run_times": {"this_property": ["r²SCAN relaxation in a fixed cell, 5 runs (6 atoms, 968 k-points, spin-polarised): from 8 s (1 step) to 15 s (4 steps) on 16 vCPUs, summing to 56 s."]}}